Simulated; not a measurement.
{"formula": "BiSb3Te6", "space_group": "R-3m", "property": "point defect", "of": {"defect": "interstitial Sb"}, "method": {"name": "HSE06 supercell at one k-point, with the atoms held where r²SCAN+rVV10 left them after a search in PBEsol, and corrected for its size", "program": "VASP 6.6.1, with our DFT code for the band gap and the permittivities, and pydefect 0.10.1 for the correction", "known_error": "This sort of defect wasn't checked systematically, but donors' levels deeper than 0.1 eV were 0.3 eV from measured ones on average, and anion vacancies' 0.5 eV."}, "notes": ["Only its likeliest places were calculated, so a lower one may have been missed. Only the nearest neighbours are listed, so longer bonds may be left out.", "The remaining notes are on the crystal's structure and ground state.", "The ground state's band edges weren't searched for again with spin–orbit coupling, so its gap with that may be too wide. The ground state's two gaps alone don't show whether spin–orbit coupling has inverted the bands.", "Without spin–orbit coupling, the gap in r²SCAN+rVV10 of a compound of Pb, Bi or Po can be far wider than the real one, as it is in PbTe and Bi₂Te₃.", "With spin–orbit coupling a gap in r²SCAN+rVV10 is usually too narrow, unless the bands are inverted, so it needn't be nearer the real one than the gap without."], "caution": "Some of these results are doubtful; see the notes after them.", "values": {"host_band_gap_eV": 0.52, "stable_charges": null, "transition_levels": [{"charges": "+3/+1", "above_valence_band_eV": 0.48, "below_conduction_band_eV": 0.05}, {"charges": "+1/0", "above_valence_band_eV": null, "below_conduction_band_eV": null}]}, "structure": {"cell": {"a": 8.628, "c": 31.106}, "sites": [["Bi", "6c", 0, 0, 0.3984], ["Sb", "18h", 0.1659, 0.8341, 0.9363], ["Te", "3a", 0, 0, 0], ["Te", "6c", 0, 0, 0.2162], ["Te", "9e", 0.5, 0, 0], ["Te", "18h", 0.1621, 0.8379, 0.1192]], "relaxed_in": "r²SCAN+rVV10", "starting_structure": "an ordered model of a disordered alloy, made by putting other elements into a structure from the Materials Project or the Crystallography Open Database and relaxing it with the learned potential PET-OMat"}, "ground_state": {"method": "r²SCAN+rVV10", "program": "our DFT code", "energy_above_hull_meV_per_atom": 0, "magnetic_order": "none"}, "notes_on_the_results": {"notes": ["Charges from +3 to +1 were calculated, in a supercell of 60 atoms whose images lie 11.5 Å apart. There, at one mean-value k-point, away from Γ, VASP relaxed 14 defect structures with PBEsol, and then, with r²SCAN+rVV10, the best at each charge that the defect held. A relaxation stops, often at its first step in the second functional, once it is predicted to gain under 4 meV more in the first or 8 meV in the second, and that gain is counted. One that runs out of steps may have up to 50 meV left. The size correction (after Kumagai and Oba) uses a static permittivity of 26 to 154 by axis, from our DFT code's perturbation theory with r²SCAN. That functional gives this crystal a direct gap of only 0.39 eV, so the permittivity is a rough one, from a coarse k-mesh that avoids the points of high symmetry.", "VASP then ran HSE06 on three of the defect's structures and on the perfect cell, with the atoms held. Those are the states that were stable in r²SCAN or might become so, and the hybrid hasn't tested any other charge. The valence-band top is the perfect cell's highest level, moved by r²SCAN's step from its k-point to the true top, and the gap of 0.5 eV is HSE06's by our DFT code. These values leave out spin–orbit coupling, which narrows the ground state's gap by 0.20 eV.", "The study in r²SCAN has these doubts. No charge more negative than +1 was calculated. The defect may rearrange again to take more carriers, so which of those are stable isn't known. The hybrid ran only on its structures, so a level beside a charge of 0 isn't settled here either.", "As the Fermi level rises through the gap, the defect's charge seems to go from +3 to +1, then 0. (+3/+1) lies 0.48 eV above the valence-band top and 0.05 eV below the conduction-band bottom. It takes more than one electron at once, but there the charge +2 lies 0.04 eV higher by a hydrogen-like estimate, so near that a negative U isn't shown. (+1/0) is shallow: no supercell had that charge, and a hydrogen-like model with a calculated band mass of 0.22 free-electron masses binds it by under 0.01 eV. No negative state was found to be stable in the gap.", "Counting from the valence-band top, the study from r²SCAN+rVV10's energies, in the same gap, has (+3/+1) at 0.45 eV; (+1/0) shallow, under 0.01 eV from the conduction-band bottom by a hydrogen-like model. Not all of that study's levels are settled.", "At a charge of +3, it has 6 Te at 3.01 to 3.05 Å and 2 Bi at 3.52 Å. At a charge of +1, it has 6 Te at 2.89 to 3.40 Å and 1 Bi at 2.95 Å.", "No run was made at a charge of 0, so a deeper state there isn't ruled out. No run was made at a negative charge, since the search stops where PBEsol shows no level of the defect's own for more electrons, so such a state isn't ruled out."]}, "run_times": {"this_property": ["Our DFT code, r²SCAN single point (20 atoms, 16 k-points): 11 s on 4 vCPUs (AMD EPYC).", "Our DFT code, r²SCAN single point (20 atoms, 108 k-points): 8 s on 16 vCPUs (AMD EPYC).", "Our DFT code, r²SCAN single point with band energies, 3 runs (20 atoms, 49 k-points): from 10 s (bands at 14 k-points) to 16 s (bands at 39 k-points) on 16 vCPUs (AMD EPYC), summing to 37 s.", "Our DFT code, r²SCAN single point with band energies (20 atoms, 36 k-points, bands at 4 k-points): 14 s on 4 vCPUs (AMD EPYC).", "Our DFT code, HSE06 single point with band energies (20 atoms, 25 k-points, bands at 5 k-points): 3.6 min on 32 vCPUs (AMD EPYC).", "Our DFT code, r²SCAN DFPT permittivity and Born charges with their ground state (20 atoms, 16 k-points): 5.5 min on 16 vCPUs (AMD EPYC).", "Our DFT code, r²SCAN DFPT Γ-point phonons with their ground state (20 atoms, 16 k-points): 32 min on 16 vCPUs (AMD EPYC).", "pydefect, finite-size charge corrections, 20 runs: 2 to 3 s each on 4 vCPUs, summing to 47 s.", "Its runs, timed or not, include those on the perfect crystal, and the semilocal search for the defect's structures."]}}